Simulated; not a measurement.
{"formula": "Zn2Sc2O5", "space_group": "R3m", "property": "second-order optical susceptibility", "method": {"name": "r²SCAN perturbation theory to third order, for the electrons at low frequency with the ions held", "program": "The DFT code, with our own scripts for the figures over directions", "known_error": "In our tests on 17 crystals with gaps over 1.5 eV in r²SCAN, a main entry was typically 15% from the one measured with infrared light and at worst 3 times it, in NaNO₂, and small entries were far rougher."}, "notes": ["The response has local fields but no excitons, and keeps r²SCAN's own gap, which is about 3.1 eV on its k-mesh, though a mesh can miss the band edges.", "d is half of χ⁽²⁾, in Voigt's notation with x along a and z along c. Symmetry, and Kleinman's at low frequency, gives the entries that aren't listed, and all change sign in the inverted crystal.", "A powder's d is Kurtz and Perry's root mean square over orientations, which ignores phase matching. The largest d is a size, without its sign.", "Miller's ratio is the powder's d over the cube of the mean linear susceptibility.", "r²SCAN can make the gap of an oxide of Zn far too narrow and the electrons' response too large, as in our tests it made ZnO's d₃₃ three times what Zu et al. (arXiv:2304.14532) measured.", "The remaining notes are on the crystal's structure and ground state.", "The gap in r²SCAN is typically 20 to 30% too narrow, by our tests."], "values": {"powder_d_pm_per_V": 2.69, "largest_d_with_pump_and_harmonic_polarised_alike_pm_per_V": 3.88, "light_polarised_for_that_d": "at θ = 88° from z and φ = 30° from x", "d_pm_per_V": {"d22": -3.87, "d33": -0.68, "d31": 0.16}, "refractive_indices_for_light_polarised": {"across c": 2.04, "along c": 1.993}, "miller_ratio_pm_per_V": 0.09}, "structure": {"cell": {"a": 3.341, "c": 34.065}, "sites": [["Zn", "3a", 0, 0, 0], ["Zn", "3a", 0, 0, 0.1607], ["Sc", "3a", 0, 0, 0.4138], ["Sc", "3a", 0, 0, 0.5801], ["O", "3a", 0, 0, 0.0808], ["O", "3a", 0, 0, 0.2181], ["O", "3a", 0, 0, 0.3516], ["O", "3a", 0, 0, 0.4765], ["O", "3a", 0, 0, 0.9427]], "relaxed_in": "r²SCAN", "starting_structure": "a calculated one from the Alexandria database"}, "ground_state": {"method": "r²SCAN", "program": "dft", "energy_above_hull_meV_per_atom": 106, "magnetic_order": "none"}, "run_times": {"this_property": ["r²SCAN DFPT Raman tensors and χ⁽²⁾ with their ground state (9 atoms, 5×5×5 k-mesh, 8×8×8 k-mesh for the density and further k-points of its own for the field's response): 50 s on 16 vCPUs (AMD EPYC)."]}}